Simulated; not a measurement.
{"formula": "TlGaTe2", "space_group": "I4/mcm", "property": "relaxed structure and ground state", "method": {"name": "rVV10", "program": "VASP 6.6.1", "in_general": "The crystal is relaxed with density functional theory in VASP, a plane-wave PAW code, using rVV10, a nonlocal van der Waals functional, with spin. DFT starts from a learned potential's guess (PET-MAD or PET-OMat) where that lies near the starting structure, and from the starting structure too where the guess goes far. A few collinear magnetic orders are tried wherever a moment survives, and the relaxation keeps the starting symmetry unless such an order lowers it. All this is at 0 K, for perfectly ordered crystals, without zero-point energy, spin–orbit coupling or a Hubbard U. VASP gives the energies, forces and stresses, and our own optimiser moves the atoms and the cell, with the stress corrected for the finite cutoff.", "caveats": ["Spin–orbit coupling, which is left out, may narrow or close this gap. In our tests on 202 insulators with thallium, pooled over methods from PBE and r²SCAN to hybrids and G₀W₀, it took 0.15 eV off the gap in the median, and up to 1.0."]}, "values": {"volume_Å3_per_atom": 32.3, "density_g_per_cm3": 6.8, "formation_energy_eV_per_atom": -0.346, "band_gap_eV": 0.25, "least_direct_gap_eV": 0.45, "magnetic_order": "none"}, "structure": {"cell": {"a": 8.606, "c": 6.977}, "sites": [["Tl", "4a", 0, 0, 0.25], ["Ga", "4b", 0, 0.5, 0.25], ["Te", "8h", 0.171, 0.671, 0]], "relaxed_in": "rVV10", "starting_structure": "a measured one from the Crystallography Open Database", "before_relaxation": {"space_group": "I4/mcm", "cell": {"a": 8.429, "c": 6.865}, "sites": [["Tl", "4a", 0, 0, 0.25], ["Ga", "4b", 0, 0.5, 0.25], ["Te", "8h", 0.17, 0.67, 0]]}}, "measured": ["Measured at an unlisted temperature: a = 8.429 Å and c = 6.865 Å (Müller et al., Zeitschrift für anorganische und allgemeine Chemie 398, 207, 1973; COD 1527851). The relaxed volume is 5.9% larger. In the measured cell, the relaxed fractional coordinates put every atom within 0.02 Å of its measured place."], "notes_on_the_results": {"notes": ["Relaxed TlGaTe₂: space group I4/mcm, 8 atoms in the primitive cell, 32.30 Å³ per atom, 6.80 g/cm³", "Neighbours: Tl has 2 Tl at 3.49 Å and 8 Te at 3.64 Å. Ga has 4 Te at 2.72 Å [GaTe₄ tetrahedron, angles 100 to 114°]. Te has 2 Ga at 2.72 Å (80° apart) and 4 Tl at 3.64 Å. The shortest Ga–Ga distance is 3.49 Å.", "Formation energy: −0.346 eV per atom, from hcp Tl (space group P6_3/mmc), α-Ga (space group Cmce) and trigonal Te (space group P3_121).", "Magnetism: no moments survive from a start with parallel spins.", "Band gap (rVV10): 0.25 eV, indirect, from the zone-boundary point k = (1, 0, 0) to a point near k = (0.5, 0.5, 0.26). The least direct gap is 0.45 eV, at a point near k = (0.99, 0, 0.13). Spin–orbit coupling, which is left out, may narrow or close this gap. In our tests on 202 insulators with thallium, pooled over methods from PBE and r²SCAN to hybrids and G₀W₀, it took 0.15 eV off the gap in the median, and up to 1.0. Here k is in the reciprocal axes of the conventional cell."]}, "run_times": {"this_calculation": ["VASP, rVV10 single point (8 atoms, 3×3×3 k-mesh, spin-polarised, light settings): 86 s on 16 vCPUs (AMD EPYC).", "The learned potential PET-OMat, finite-difference Hessian to precondition DFT's relaxation, 3 runs (8 atoms): 7 to 10 s each on 4 vCPUs (AMD EPYC), summing to 27 s.", "VASP, rVV10 relaxation, 3 runs (8 atoms, 3 steps): from 95 s (3×3×3 k-mesh) to 2.6 min (96 k-points) on 16 vCPUs, summing to 6.0 min.", "VASP, rVV10 single point with band energies (8 atoms, 96 k-points, bands at 166 k-points): 2.1 min on 16 vCPUs (AMD EPYC).", "Together these used 2.6 vCPU-hours."]}}